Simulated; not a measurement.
{"formula": "SrCN2", "space_group": "R-3m", "property": "infrared spectrum", "method": {"name": "r²SCAN, from the harmonic vibrations at Γ and the Born charges", "program": "dft", "known_error": "In our tests of r²SCAN on 200 measured infrared and Raman lines of 41 crystals, half of the frequencies were within 1.6% and nine in ten within 7%, soft ones worst, but no intensity was compared with a measurement."}, "notes": ["By symmetry, the optical modes are A1g + Eg, seen in Raman spectra alone; and 2A2u + 2Eu, seen in infrared spectra alone.", "The lines are at their harmonic, transverse frequencies. Stability away from Γ wasn't calculated. Intensities are areas, averaged over directions and for a mole of the formula as it's written. A relative one has the largest as 100, and is null where symmetry forbids the line. Brackets give the direction of the field that is absorbed. Only the main shares of the kinetic energy are given.", "The remaining notes are on the crystal's structure and ground state.", "The gap in r²SCAN is typically 20 to 30% too narrow, by our tests."], "values": {"infrared_active_lines": 4, "strongest_line_cm-1": 2040, "its_intensity_km_per_mol": 3340, "total_intensity_km_per_mol": 4130, "highest_polar_longitudinal_frequency_cm-1": 2187, "lines": [{"frequency_cm-1": 205, "symmetry": "Eu (⊥ c)", "relative_intensity": 12, "raman_active": false, "kinetic_energy": "N 46%, Sr 31%, C 23%", "motion": "shifts CN₂ groups"}, {"frequency_cm-1": 212, "symmetry": "A2u (∥ c)", "relative_intensity": 9, "raman_active": false, "kinetic_energy": "N 50%, Sr 31%, C 19%", "motion": "shifts CN₂ groups"}, {"frequency_cm-1": 233, "symmetry": "Eg", "relative_intensity": null, "raman_active": true, "kinetic_energy": "N 100%", "motion": "turns CN₂ groups"}, {"frequency_cm-1": 663, "symmetry": "Eu (⊥ c)", "relative_intensity": 2, "raman_active": false, "kinetic_energy": "C 68%, N 32%", "motion": "bends CN₂ groups"}, {"frequency_cm-1": 1305, "symmetry": "A1g", "relative_intensity": null, "raman_active": true, "kinetic_energy": "N 100%", "motion": "stretches C–N symmetrically"}, {"frequency_cm-1": 2040, "symmetry": "A2u (∥ c)", "relative_intensity": 100, "raman_active": false, "kinetic_energy": "C 72%, N 28%", "motion": "stretches C–N antisymmetrically"}]}, "structure": {"cell": {"a": 3.972, "c": 15.096}, "sites": [["Sr", "3a", 0, 0, 0], ["C", "3b", 0, 0, 0.5], ["N", "6c", 0, 0, 0.4185]], "relaxed_in": "r²SCAN", "starting_structure": "a measured one from the Crystallography Open Database"}, "ground_state": {"method": "r²SCAN", "program": "dft", "energy_above_hull_meV_per_atom": 0, "magnetic_order": "none"}, "notes_on_the_results": {"notes": ["The Born charges, as means over directions and each element's atoms, are 2.52 for Sr, 1.40 for C and −1.96 for N."]}, "run_times": {"this_property": ["r²SCAN DFPT Γ-point phonons, permittivity and Born charges with their ground state (4 atoms, 196 k-points): 45 s on 4 vCPUs (AMD EPYC)."]}}